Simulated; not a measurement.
{"formula": "BaAgSb", "space_group": "P6_3/mmc", "property": "Seebeck coefficient against doping and temperature", "of": {"carriers": "electrons"}, "method": {"name": "Boltzmann equation at a constant relaxation time, on HSE06's bands with spin–orbit coupling, as our own script fitted them to its levels and r²SCAN's", "program": "The DFT code and BoltzTraP2 26.3.1", "known_error": "In our tests on five undoped semimetals at 300 K, it had the wrong sign in two, and missed the measured coefficients by 8 to 79 μV/K, while it gave another, Fe₂VAl, a false gap of about 1 eV. In later tests with the DFT code on ScAs and WSi₂, whose bands overlap by over 1 eV, it had the right signs, and missed their small coefficients by up to 7 μV/K. In our tests on 16 doped crystals with gaps under 1 eV in r²SCAN, it missed 66 measured coefficients by 20 μV/K in the median, and nine in ten by under 70. Our checks add no k-points between the lines that a note describes, so a value can occasionally be off by several times what they show, above all where many bands cross near an edge, as in a supercell."}, "notes": ["The undoped values hang on the gap, and the coefficient above all on the assumption that electrons and holes have the same relaxation time. At 300 K they hold only for a perfect crystal, since a real one's defects can outnumber so few carriers.", "Each mass is that of one parabolic band with as many electrons and the same conductivity or Seebeck coefficient. Those are of the electrons alone, and count the undoped crystal's own among them.", "The values without an axis are for grains of all orientations side by side.", "While one sign of carrier conducts, the coefficient depends on how the relaxation time changes with energy, and not on its length. The second set of values has scattering in proportion to the density of states, which in doped crystals missed measurements by more, nearly always falling short, and sometimes had the wrong sign.", "Doping only moves the Fermi level in the static crystal's bands, which is crude at 10²¹ per cm³. Phonon drag and polarons are left out, and whether the crystal can be so doped or so heated isn't calculated.", "The remaining notes are on the crystal's structure and ground state.", "With spin–orbit coupling a gap in r²SCAN+rVV10 is usually too narrow, so it needn't be nearer the real one than the gap without."], "caution": "Some of these results are doubtful; see the notes after them.", "values": {"net_doping_per_cm3": [1e+18, 1e+19, 1e+20, 1e+21], "seebeck_coefficient_microvolt_per_K": {"300 K": [-482, -287, -115, -44], "600 K": [-177, -372, -198, -85], "900 K": [23, -229, -261, -124]}, "seebeck_coefficient_with_scattering_by_density_of_states_microvolt_per_K": {"300 K": [-428, -239, -73, 29], "600 K": [282, -180, -129, 11], "900 K": [194, 189, -125, -19]}, "seebeck_coefficient_by_axis_microvolt_per_K": {"a": {"300 K": [-483, -288, -116, -47], "600 K": [-175, -373, -200, -88], "900 K": [20, -232, -264, -125]}, "c": {"300 K": [-476, -281, -109, -5], "600 K": [-196, -356, -177, -39], "900 K": [47, -201, -234, -106]}}, "conductivity_over_relaxation_time_1e18_per_ohm_m_s": {"300 K": [0.097, 0.96, 9.0, 53], "600 K": [0.18, 0.84, 7.7, 49], "900 K": [0.94, 1.0, 6.3, 44]}, "conductivity_over_relaxation_time_by_axis_1e18_per_ohm_m_s": {"a": {"300 K": [0.13, 1.3, 12, 74], "600 K": [0.25, 1.1, 11, 68], "900 K": [1.3, 1.4, 8.6, 61]}, "c": {"300 K": [0.031, 0.3, 2.7, 11], "600 K": [0.05, 0.24, 2.2, 9.5], "900 K": [0.25, 0.27, 1.6, 8.6]}}, "undoped_seebeck_coefficient_microvolt_per_K": {"300 K": 210, "600 K": 80, "900 K": 54}, "undoped_seebeck_coefficient_with_scattering_by_density_of_states_microvolt_per_K": {"300 K": 552, "600 K": 279, "900 K": 189}, "undoped_seebeck_coefficient_by_axis_microvolt_per_K": {"a": {"300 K": 219, "600 K": 82, "900 K": 51}, "c": {"300 K": 109, "600 K": 64, "900 K": 77}}, "undoped_conductivity_over_relaxation_time_1e18_per_ohm_m_s": {"300 K": 0.0029, "600 K": 0.19, "900 K": 0.97}, "undoped_conductivity_over_relaxation_time_by_axis_1e18_per_ohm_m_s": {"a": {"300 K": 0.004, "600 K": 0.26, "900 K": 1.3}, "c": {"300 K": 0.00075, "600 K": 0.051, "900 K": 0.26}}, "undoped_carriers_of_each_sign_per_cm3": {"300 K": 8600000000000000.0, "600 K": 6.8e+17, "900 K": 4.2e+18}, "fermi_level_above_the_conduction_band_bottom_eV": {"300 K": [-0.08, -0.02, 0.07, 0.28], "600 K": [-0.21, -0.1, 0.04, 0.25], "900 K": [-0.27, -0.2, -0.03, 0.22]}, "conductivity_mass_in_electron_masses": {"300 K": [0.29, 0.29, 0.31, 0.53], "600 K": [0.34, 0.34, 0.36, 0.58], "900 K": [0.43, 0.43, 0.45, 0.64]}, "seebeck_mass_in_electron_masses": {"300 K": [0.92, 0.92, 0.92, 1.5], "600 K": [0.98, 0.98, 1.0, 1.5], "900 K": [1.1, 1.2, 1.2, 1.6]}, "highest_power_factor_over_relaxation_time_1e10_W_per_m_K2_s": {"300 K": 12, "600 K": 35, "900 K": 67}, "doping_at_that_power_factor_per_cm3": {"300 K": 7e+19, "600 K": 1e+21, "900 K": 1e+21}, "seebeck_coefficient_at_that_power_factor_microvolt_per_K": {"300 K": -140, "600 K": -85, "900 K": -124}, "with_a_coefficient_of_at_least_100_microvolt_per_K": {"highest_power_factor_over_relaxation_time_1e10_W_per_m_K2_s": {"600 K": 34}, "doping_at_that_power_factor_per_cm3": {"600 K": 6e+20}, "seebeck_coefficient_at_that_power_factor_microvolt_per_K": {"600 K": -101}}, "gap_of_these_bands_eV": 0.33}, "structure": {"cell": {"a": 4.843, "c": 9.202}, "sites": [["Ba", "2a", 0, 0, 0], ["Ag", "2c", "1/3", "2/3", 0.25], ["Sb", "2d", "1/3", "2/3", 0.75]], "relaxed_in": "r²SCAN+rVV10", "starting_structure": "a calculated one from the Materials Project"}, "ground_state": {"method": "r²SCAN+rVV10", "program": "dft", "energy_above_hull_meV_per_atom": 0, "magnetic_order": "none"}, "notes_on_the_results": {"notes": ["The bands are r²SCAN's, corrected by a fit to HSE06's own levels at 39 k-points. Near the edges the fit misses a point that is left out of it by about 4 meV, on average.", "The bands have a gap of 0.33 eV, against a gap of 0.13 eV in r²SCAN with spin–orbit coupling.", "Within 0.3 eV of their bottom, the conduction bands have minima at M (3 valleys) and at M (3 valleys, 0.24 eV higher). Valleys with a barrier of under 15 meV between them count as one. Where two bands cross, the interpolation can make the crossing look like a valley.", "The sums count the calculated bands' states within 1.2 eV of the band edges, with BoltzTraP2's limit on the Fermi function's argument (fd._FD_XMAX) set to 60. For the second set, our script finds the mean squared velocity at each energy in bins of 0.005 meV, on up to eight randomly shifted k-meshes.", "BoltzTraP2 interpolated the bands from 250 k-points that symmetry leaves distinct, and misses further points near the edges by about 1 meV. The crystal's lattice planes lie up to 9.2 Å apart, so each k-point near a band edge was put on a line of 16 across the zone, at right angles to those planes. As a check, the sums were repeated with lines of half as many, and with a Fourier series that is smoother from one line to the next, each time with other random shifts. That changes the given tables of Seebeck coefficients and conductivities by 5% or less, with a coefficient's size taken as at least 86 μV/K and at most 500.", "The undoped crystal's own electrons and holes change the coefficient by 10 μV/K or more up to 10¹⁹ per cm³ at 600 K and up to 10¹⁹ at 900 K, and the second set's often at heavier doping and lower temperature too. Those values, of which some even have their sign reversed, hang on the gap, and on giving electrons and holes the same relaxation time.", "The highest power factor is sought among the dopings of 10¹⁷ to 10²¹ per cm³ that give the coefficient the carriers' own sign, and leave the Fermi level within 0.5 eV of the gap. At 600 and 900 K it is still rising at one of those limits. At 600 K its coefficient is under 100 μV/K in size, so the carriers' own conduction of heat would leave a poor thermoelectric.", "The remaining notes are on the crystal's structure and ground state.", "In r²SCAN+rVV10, a gap as narrow as this crystal's is often half the real one, or less."]}, "run_times": {"this_property": ["r²SCAN single point, 2 runs (6 atoms): 6 s (75 k-points) and 8 s (256 k-points) on 4 vCPUs (AMD EPYC).", "r²SCAN single point with band energies, 3 runs (6 atoms, 196 k-points): from 7 s (bands at 18 k-points) to 11 s (bands at 84 k-points) on 4 vCPUs (AMD EPYC), summing to 25 s.", "r²SCAN+SOC single point with band energies, 3 runs (6 atoms, 144 k-points): from 10 s (bands at 30 k-points) to 17 s (bands at 87 k-points) on 16 vCPUs (AMD EPYC), summing to 42 s.", "r²SCAN+SOC single point with band energies, 2 runs (6 atoms, 144 k-points): 17 s (bands at 8 k-points) and 19 s (bands at 9 k-points) on 4 vCPUs (AMD EPYC).", "Gaussian-process model of a hybrid's correction to the bands, 3 runs: 1 s each on 4 vCPUs, summing to 3 s.", "HSE06+SOC single point with band energies, 2 runs (6 atoms, 32 k-points, light settings): 1.9 min (bands at 13 k-points) and 2.0 min (bands at 18 k-points) on 16 vCPUs (AMD EPYC).", "r²SCAN+SOC single point with band energies (6 atoms, 144 k-points, bands at 125 k-points): 23 s on 16 vCPUs (Intel Xeon).", "BoltzTraP2, band interpolation and Boltzmann transport, 3 runs (6 atoms, 7 bands): from 14 s (250 irreducible k-points) to 21 s (202 irreducible k-points) on 4 vCPUs (AMD EPYC), summing to 54 s.", "BoltzTraP2, band interpolation and search for valleys (6 atoms, 7 bands, 131 irreducible k-points): 10 s on 4 vCPUs (AMD EPYC).", "Together these used 89 vCPU-minutes."]}}